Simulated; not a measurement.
{"formula": "CuMgScTe3", "space_group": "P2_1/m", "property": "electric field gradients and quadrupole couplings", "method": {"name": "r²SCAN+rVV10", "program": "dft", "known_error": "In our tests on 74 crystals, 83 quadrupole couplings of various elements lay typically 10% from the measured ones, and within 25% four times in five, though small ones can be far off."}, "notes": ["The gradients are for atoms at rest. Vzz is the tensor's principal value of largest size. A coupling is the size of eQVzz/h, for the isotope's tabulated quadrupole moment Q (Stone, IAEA, INDC(NDS)-0833, 2021). A site's number counts its element's sites in the structure's order.", "Spin–orbit coupling is left out, which can move the gradients at and beside Te. In our tests it moved some heavy elements' by next to nothing, and Bi's in Bi₂Se₃ by over half.", "The remaining notes are on the crystal's structure and ground state.", "r²SCAN+rVV10 puts Cu's and Ag's filled d levels too high, so such a compound's gap is typically 0.6 to 1.1 eV too narrow, and can close.", "With spin–orbit coupling a gap in r²SCAN+rVV10 is usually too narrow, so it needn't be nearer the real one than the gap without."], "caution": "Some of these results are doubtful; see the notes after them.", "structure": {"cell": {"a": 7.963, "b": 4.016, "c": 9.65, "beta": 101.85}, "sites": [["Cu", "2e", 0.0738, 0.25, 0.0751], ["Mg", "2e", 0.1995, 0.25, 0.7858], ["Sc", "2e", 0.6761, 0.25, 0.6742], ["Te", "2e", 0.07, 0.25, 0.3452], ["Te", "2e", 0.5953, 0.25, 0.3545], ["Te", "2e", 0.7303, 0.25, 0.9798]], "relaxed_in": "r²SCAN+rVV10", "starting_structure": "a calculated one from the Open Quantum Materials Database"}, "values": {"sites": {"Cu": {"Vzz_1e21_V_per_m2": 0.91, "asymmetry": 0.41, "Vzz_axis": "at 67° to its shortest bond (to Cu)", "isotope": "63Cu", "quadrupole_coupling_size_MHz": 4.82, "highest_NQR_line_MHz": 2.48}, "Mg": {"Vzz_1e21_V_per_m2": -0.5, "asymmetry": 0.89, "isotope": "25Mg", "quadrupole_coupling_size_MHz": 2.43, "highest_NQR_line_MHz": 0.654}, "Sc": {"Vzz_1e21_V_per_m2": 0.59, "asymmetry": 0.53, "isotope": "45Sc", "quadrupole_coupling_size_MHz": 3.13, "highest_NQR_line_MHz": 0.65}, "Te1": {"Vzz_1e21_V_per_m2": 6.85, "asymmetry": 0.59}, "Te2": {"Vzz_1e21_V_per_m2": -5.86, "asymmetry": 0.07}, "Te3": {"Vzz_1e21_V_per_m2": -14.4, "asymmetry": 0.94}}}, "ground_state": {"method": "r²SCAN+rVV10", "program": "dft", "energy_above_hull_meV_per_atom": 78, "magnetic_order": "none"}, "notes_on_the_results": {"notes": ["By Löwdin's projections, Cu's d orbitals hold 9.83 electrons, and dxy + dx²−y² − (dxz + dyz)/2 − dz² is +0.01, with z along the axis of Vzz. These counts move charge from anions to cations, so they compare only between sites with like neighbours, and to about 0.03 electron. A positive imbalance makes Vzz more positive, but uneven p orbitals, which aren't counted, often outweigh it.", "Where the asymmetry is near 1, Vzz's sign and axis say little."]}, "run_times": {"this_property": ["r²SCAN+rVV10 single point with electric field gradients (12 atoms, 120 k-points): 14 s on 16 vCPUs (AMD EPYC).", "r²SCAN+rVV10 single point (12 atoms, 120 k-points): 11 s on 16 vCPUs (AMD EPYC).", "Together these used 6.7 vCPU-minutes."]}}